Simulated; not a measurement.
{"formula": "CsAmCl3", "space_group": "P4/mbm", "property": "magnetic ground state among collinear orders", "method": {"name": "r²SCAN+rVV10", "program": "dft", "known_error": "On compounds of Ce, Yb and the actinides in our tests, it told rightly whether a magnet has a net moment or is an antiferromagnet in 29 of 41, and gave moments to 30 of 43 that have no magnetic order."}, "notes": ["The moments are spins alone, and a site's is that within a sphere whose radius is about 0.4 of its atom's shortest bond.", "The values with spin–orbit coupling rest on a further run, with no atom moved and the spins started along c. All the others leave it out.", "Nearly all the compounds of Am from which the hull is built are copies of like elements' compounds, so a missing competing phase is likelier than usual.", "In our tests against measurement, r²SCAN bound trivalent americium too weakly, by about 0.8 eV for each Am atom, and tetravalent by 0.4. So it can make americium divalent where it really isn't.", "r²SCAN puts the filled 5f levels of americium too high and the empty ones too low, so the real gap may be much wider than r²SCAN's, as it was by 1.5 to 2 eV in our tests of three dioxides.", "The ground state's two gaps alone don't show whether spin–orbit coupling has inverted the bands.", "With spin–orbit coupling a gap in r²SCAN+rVV10 is usually too narrow, unless the bands are inverted, so it needn't be nearer the real one than the gap without."], "caution": "Some of these results are doubtful; see the notes after them.", "values": {"magnetic_order": "ferromagnetic", "kind_of_order_is_decided_in_this_method": true, "net_moment_μB_per_formula_unit": 7.0, "magnetisation_T": 0.48, "site_moments_μB": {"Am": 6.5}, "with_spin_orbit": {"sizes_of_spin_moments_μB": {"Am": 6.34}, "net_spin_moment_μB_per_formula_unit": 6.86}, "without_it_on_the_same_k_points": {"sizes_of_spin_moments_μB": {"Am": 6.5}, "net_spin_moment_μB_per_formula_unit": 7.0}, "list_of_orders": [{"order": "parallel spins", "energy_meV_per_magnetic_atom": 0}, {"order": "spins opposed in half of the Am–Am pairs at 5.47 Å and none at 5.69 Å", "energy_meV_per_magnetic_atom": 4.5}, {"order": "spins opposed in none of the Am–Am pairs at 5.47 Å and all at 5.69 Å", "energy_meV_per_magnetic_atom": 4.7}, {"order": "spins opposed in 1/4 of the Am–Am pairs at 5.47 Å and half at 5.69 Å", "energy_meV_per_magnetic_atom": 4.8}, {"order": "spins opposed in all of the Am–Am pairs at 5.47 Å and all at 5.69 Å", "energy_meV_per_magnetic_atom": 13.5}]}, "structure": {"cell": {"a": 7.732, "c": 5.69}, "sites": [["Cs", "2c", 0, 0.5, 0.5], ["Am", "2a", 0, 0, 0], ["Cl", "2b", 0, 0, 0.5], ["Cl", "4g", 0.1873, 0.6873, 0]], "relaxed_in": "r²SCAN+rVV10", "starting_structure": "a calculated one, made by putting other elements into a structure from the Materials Project or the Crystallography Open Database, with its cell estimated from like compounds, by learned potentials and a fit to DFT's volumes"}, "ground_state": {"method": "r²SCAN+rVV10", "program": "dft", "energy_above_hull_meV_per_atom": 24}, "notes_on_the_results": {"notes": ["By their coarse meshes of k-points, the list's energies can be several meV off.", "The pairs that Cl bridges at over 140° are Am–Cl–Am at 5.47 Å (152°) and 5.69 Å (180°).", "This is the lowest state found from seven collinear starts. The list's distances and energies, per Am, are from rougher runs with fewer k-points, on the structure relaxed from parallel spins. With the full k-points, and relaxed only where that promised a gain, the best other state lies 4.6 meV per Am higher. The list leaves out further states, from +9.2 up."]}}